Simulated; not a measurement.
{"formula": "Cs2La2ZrSe6", "space_group": "C2/m", "property": "effective masses", "method": {"name": "r²SCAN+rVV10 without spin–orbit coupling or phonons, as the bare bands' conductivity masses, averaged over each edge's carriers at 300 K", "program": "The DFT code and BoltzTraP2 26.3.1", "known_error": "In our tests against HSE06 with spin–orbit coupling, r²SCAN's mean masses were 8% off for the electrons of 12 semiconductors and 13% off for the holes of nine, which were mostly too light."}, "notes": ["A carrier's mass is the harmonic mean over directions.", "The distance to the next band is the least at one k-point, among the states within 0.1 eV of the edge.", "Coordinates of k are in the reciprocal axes of the conventional cell.", "The remaining notes are on the crystal's structure and ground state.", "The gap in r²SCAN+rVV10 is typically 20 to 30% too narrow, by our tests."], "structure": {"cell": {"a": 7.393, "b": 12.658, "c": 8.8, "beta": 106.87}, "sites": [["Cs", "4g", 0, 0.1729, 0], ["La", "4h", 0, 0.3336, 0.5], ["Zr", "2c", 0, 0, 0.5], ["Se", "4i", 0.2389, 0, 0.3152], ["Se", "8j", 0.2179, 0.1524, 0.6859]], "relaxed_in": "r²SCAN+rVV10", "starting_structure": "a calculated one from the Alexandria database"}, "values": {"electron_mass_mₑ": 0.87, "electron_masses_by_direction_mₑ": {"along b": 0.54, "at 15° from [101]": 0.89, "at 5° from [10−1]": 2.1}, "electron_density_of_states_mass_mₑ": 0.95, "effective_density_of_conduction_states_at_300_K_per_cm3": 2.3e+19, "conduction_bottom_at": "zone-boundary point k = (0, 1, 0)", "distance_to_the_next_conduction_band_eV": 0.22, "hole_mass_mₑ": 1.2, "hole_masses_by_direction_mₑ": {"along b": 0.71, "along a": 0.94, "normal to the ab plane": 17}, "hole_density_of_states_mass_mₑ": 2.1, "effective_density_of_valence_states_at_300_K_per_cm3": 7.8e+19, "valence_top_at": "Γ", "distance_to_the_next_valence_band_eV": 0.0}, "ground_state": {"method": "r²SCAN+rVV10", "program": "dft", "energy_above_hull_meV_per_atom": 42, "magnetic_order": "none"}, "run_times": {"this_property": ["r²SCAN+rVV10 single point with band energies, 6 runs (11 atoms, 24 k-points): from 6 s (bands at 55 k-points) to 28 s (bands at 320 k-points) on 16 vCPUs, summing to 99 s.", "BoltzTraP2, band interpolation and Boltzmann transport (11 atoms, 7 bands, 610 irreducible k-points): 35 s on 4 vCPUs (AMD EPYC).", "Together these used 29 vCPU-minutes."]}}